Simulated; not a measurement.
{"formula": "AlNS2Cl4", "space_group": "Pnma", "property": "effective masses", "method": {"name": "r²SCAN+rVV10 without spin–orbit coupling or phonons, as the bare bands' conductivity masses, averaged over each edge's carriers at 300 K", "program": "The DFT code and BoltzTraP2 26.3.1"}, "notes": ["A carrier's mass is the harmonic mean over directions.", "The distance to the next band is the least at one k-point, among the states within 0.1 eV of the edge.", "Coordinates of k are in the reciprocal axes of the conventional cell.", "The remaining notes are on the crystal's structure and ground state.", "In a crystal of molecules, the gap in r²SCAN+rVV10 was typically 35 to 45% narrower than by G₀W₀ in our tests."], "values": {"electron_mass_mₑ": 8.0, "electron_masses_by_direction_mₑ": {"along b": 3.8, "along c": 15, "along a": 21}, "electron_density_of_states_mass_mₑ": 14, "effective_density_of_conduction_states_at_300_K_per_cm3": 1.3e+21, "conduction_bottom_at": "zone-boundary point k = (0, 0.5, 0.5)", "distance_to_the_next_conduction_band_eV": 0.0, "hole_mass_mₑ": 3.5, "hole_masses_by_direction_mₑ": {"along b": 1.7, "along c": 7.6, "along a": 8.0}, "hole_density_of_states_mass_mₑ": 6.9, "effective_density_of_valence_states_at_300_K_per_cm3": 4.6e+20, "valence_top_at": "near k = (0.33, 0, 0)", "distance_to_the_next_valence_band_eV": 0.0}, "structure": {"cell": {"a": 10.635, "b": 7.108, "c": 10.781}, "sites": [["Al", "4c", 0.1059, 0.25, 0.2157], ["N", "4c", 0.15, 0.25, 0.716], ["S", "4c", 0.1178, 0.25, 0.8507], ["S", "4c", 0.1788, 0.25, 0.5803], ["Cl", "4c", 0.2714, 0.25, 0.1014], ["Cl", "4c", 0.4458, 0.25, 0.4077], ["Cl", "8d", 0.1047, 0.007, 0.3327]], "relaxed_in": "r²SCAN+rVV10", "starting_structure": "a measured one from the Crystallography Open Database"}, "ground_state": {"method": "r²SCAN+rVV10", "program": "dft", "energy_above_hull_meV_per_atom": 123, "magnetic_order": "none"}, "notes_on_the_results": {"notes": ["Two bands meet at the conduction bottom, to within 5 meV.", "The remaining notes are on the crystal's structure and ground state.", "Its volume ends 7% smaller than in the measured structure from which it began. The calculation leaves out thermal and zero-point expansion."], "on_the_method": {"known_error": "We have no test on crystals of molecules or on bands as narrow as its electrons' and holes', whose masses depend strongly on the functional, and whose real carriers often hop as small polarons."}}, "run_times": {"this_property": ["r²SCAN+rVV10 single point with band energies, 6 runs (32 atoms, 16 k-points): from 8 s (bands at 2 k-points) to 88 s (bands at 320 k-points) on 16 vCPUs, summing to 4.8 min.", "BoltzTraP2, band interpolation and Boltzmann transport (32 atoms, 20 bands, 364 irreducible k-points): 4 s on 4 vCPUs (Intel Xeon).", "Together these used 78 vCPU-minutes."]}}